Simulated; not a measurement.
{"formula": "MnCr2Te6", "space_group": "C2/m", "property": "band gap", "method": {"name": "HSE06, without phonons or spin–orbit coupling", "program": "dft", "known_error": "In our tests HSE06 left no gap in two magnets that are measured to have one of about 1 eV or more."}, "notes": ["The calculation keeps the crystal's symmetry, so it could miss a gap that needs orbitals or charges to order, or atoms to pair.", "The remaining notes are on the crystal's structure and ground state.", "r²SCAN+rVV10 can give a metal moments that are too large, or that the real one lacks, and can choose the wrong order."], "caution": "The crystal's structure or ground state is in some doubt; see the notes after the results.", "values": {"band_gap_eV": 0.0}, "structure": {"cell": {"a": 13.903, "b": 3.866, "c": 9.017, "beta": 103.19}, "sites": [["Mn", "2a", 0, 0, 0], ["Cr", "4i", 0.3338, 0, 0.6662], ["Te", "4i", 0.0282, 0, 0.3074], ["Te", "4i", 0.3053, 0, 0.3607], ["Te", "4i", 0.3624, 0, 0.9723]], "relaxed_in": "r²SCAN+rVV10", "starting_structure": "a calculated one from the Alexandria database"}, "ground_state": {"method": "r²SCAN+rVV10", "program": "dft", "energy_above_hull_meV_per_atom": 7, "band_gap_eV": 0.0, "band_gap_with_spin_orbit_eV": 0.0, "magnetic_order": "ferromagnetic", "kind_of_order_is_decided_in_this_method": false}, "notes_on_the_results": {"notes": ["Neither spin has a gap at the Fermi level in HSE06.", "The remaining notes are on the crystal's structure and ground state.", "The magnetic order is undecided, since the lowest states are too close to rank with confidence."]}, "run_times": {"this_property": ["HSE06 single point with band energies, 2 runs (9 atoms, 60 k-points, bands at 10 k-points, spin-polarised): 60 to 88 s each on 16 vCPUs (AMD EPYC).", "PBEsol+U single point, 6 runs (9 atoms, 15 k-points, spin-polarised): 6 to 10 s each on 4 vCPUs (AMD EPYC), summing to 45 s.", "PBEsol+U search for the lowest filling of the orbitals (9 atoms, 15 k-points, spin-polarised, light settings): 71 s on 4 vCPUs (AMD EPYC).", "Together these used 47 vCPU-minutes."]}}